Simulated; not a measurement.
{"formula": "Mg2GaCrN4", "space_group": "Pmn2_1", "property": "magnetic ground state among collinear orders", "method": {"name": "r²SCAN", "program": "dft", "known_error": "On insulators without a U in our tests, it told rightly whether a magnet has a net moment or is an antiferromagnet in 124 of 135, missed measured ordered moments by 0.4 μB on average, and gave an order to 9 of 22 that really have none. Its competing phases and elements may have used any of our builds. Put on one zero, their energies agreed within 0.13 meV per atom in nine of ten, but about one magnetic run in fifty ended in another state."}, "notes": ["The moments are spins alone, and a site's is that within a sphere whose radius is about 0.4 of its atom's shortest bond."], "caution": "Some of these results are doubtful; see the notes after them.", "structure": {"cell": {"a": 6.383, "b": 5.697, "c": 5.163}, "sites": [["Mg", "4b", 0.2485, 0.1697, 0], ["Ga", "2a", 0, 0.3466, 0.4964], ["Cr", "2a", 0, 0.666, 0.9934], ["N", "2a", 0, 0.3752, 0.119], ["N", "2a", 0, 0.6558, 0.6511], ["N", "4b", 0.2382, 0.8148, 0.0931]], "relaxed_in": "r²SCAN", "starting_structure": "a calculated one from the Alexandria database"}, "values": {"magnetic_order": "ferromagnetic", "kind_of_order_is_decided_in_this_method": true, "net_moment_μB_per_formula_unit": 1.0, "magnetisation_T": 0.12, "site_moments_μB": {"Cr": 0.84}, "list_of_orders": [{"order": "parallel spins", "energy_meV_per_magnetic_atom": 0}, {"order": "spins opposed in 1/4 of the Cr–Cr pairs at 4.52 Å, 1/4 at 5.60 Å and none at 5.70 Å", "energy_meV_per_magnetic_atom": 4.5}, {"order": "spins opposed in half of the Cr–Cr pairs at 4.52 Å, half at 5.60 Å and none at 5.70 Å", "energy_meV_per_magnetic_atom": 7.3}, {"order": "spins opposed in none of the Cr–Cr pairs at 4.52 Å, all at 5.60 Å and all at 5.70 Å", "energy_meV_per_magnetic_atom": 7.7}, {"order": "spins opposed in all of the Cr–Cr pairs at 4.52 Å, none at 5.60 Å and all at 5.70 Å", "energy_meV_per_magnetic_atom": 10.4}]}, "ground_state": {"method": "r²SCAN", "program": "dft", "energy_above_hull_meV_per_atom": 70}, "notes_on_the_results": {"notes": ["By their coarse meshes of k-points, the list's energies can be several meV off.", "This is the lowest state found from 17 collinear starts. The list's distances and energies, per Cr, are from rougher runs with fewer k-points, on the structure relaxed from parallel spins. With the full k-points, and relaxed only where that promised a gain, the best other state of short period (spins opposed in half of the pairs at 4.52 Å, half at 5.60 Å and none at 5.70 Å) lies 7.3 meV per Cr higher. An order that turns over less often, as with two layers up and two down, or unevenly, as with one spin in four, lies closer to parallel spins, at +4.5 meV per Cr with the full k-points, but isn't counted as the best other state. The list leaves out further states, from +7.8 up.", "Without a U, the gap in r²SCAN of a compound with moments on an open d shell can be several times too narrow."]}}